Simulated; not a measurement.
{"molecule": "ReO3F", "what": "How fluorotrioxorhenium ionises, takes up an electron and breaks into ions, in the gas", "formula": "FO3Re", "about": "Each species is calculated as one molecule in vacuum, in its lowest form found. Molecules are chosen to fill series, and some have never been made.", "series": ["The ions of MO3F, in the gas", "The ions of ReO3X, in the gas", "The ions of ReOₙF, in the gas", "Ions by the loss of O from MO3F, in the gas", "Ions by the loss of O from ReO3X, in the gas", "Ions by the loss of O from ReOₙF, in the gas", "Ions by the loss of F from MO3F, in the gas", "Ions by the loss of X from ReO3X, in the gas", "Ions by the loss of F from ReOₙF, in the gas"], "method": {"program": "PySCF 2.15.1, with density fitting. Our own code converges most of its orbitals, by direct minimisation, moves the atoms, and does some of its sums in a faster order.", "structures": "Relaxed in ωB97X-D3(BJ) and def2-TZVP (def2-SVP on C and H past 12 atoms), with core potentials beyond Kr, and with diffuse s and p functions for an anion. Differences of its forces gave the harmonic vibrations. Hirshfeld's charges and spins rest on spherical, spin-restricted Hartree–Fock atoms in their ground configurations, with fractional fillings.", "search": "A neutral's shapes, conformers and spins were searched with the learned potential OrbMol-v2, and then with DFT. Each ion was relaxed in its likely spins, first in def2-SVP, from the neutral's structure, from forms that the potential proposed and, with up to 8 atoms, from stretched and bent ones. It's the lowest form that any start reached, even if its bonds changed. Other isomers weren't searched for, and may lie lower.", "energies": "Differences of single points on those structures, with all electrons and scalar relativity (X2C), in x2c-TZVPPall with diffuse s, p and d functions (on H, x2c-TZVPall with a diffuse s). Each electronic state is the lowest found in ωB97X-D3(BJ), and the other methods start from it. Open shells are unrestricted, and so is a singlet where that was found to lower it. The main method is ωB97M-V, whose VV10 term is added after convergence, and B2GP-PLYP is a double hybrid. Each species has the spin that is lowest in ωB97M-V, unless all three other functionals put another lower. PBE0, and r²SCAN more so, tend to spread a hole or an extra electron too widely, which makes such ions too stable. An anion counts only if it holds its electron, in ωB97M-V and at its own structure, since the energy of one that doesn't depends on the basis.", "CCSD(T)": "On BHandHLYP's determinant of the same state, in x2c-QZVPPall with diffuse s to f functions (on H, x2c-TZVPPall with diffuse s and p). The empty orbitals are cut to the natural ones with fillings over about 10⁻⁴, and MP2 adds the rest. The valence is correlated, with the outer core of groups 1 to 12 and the filled d shell of groups 13 and 14. It isn't extrapolated to a complete basis.", "shared_terms": "Every method's value includes the same spin–orbit shift, from two-component X2C with Boettger's screening, in a split-valence basis, with 30% exact and 70% non-collinear Slater exchange, whose spin part is scaled where a transition metal's spin would otherwise change. In tests that scaling itself lowered a state by up to 0.14 eV (2% of an ionisation energy), and which states had it isn't recorded. The shift can also miss much of a degenerate level's lowering, which matters most in small radicals of heavy metals. Adiabatic values and thresholds are for 0 K, with the same unscaled zero-point energies. Vertical ones have none. An affinity is positive where the anion lies below the neutral.", "neutrals_whose_search_was_refined_in_PBE0-D3(BJ)_in_dft": ["ReO3F", "ReO3"]}, "checks_against_measurements": ["On 24 measured vertical ionisation energies of transition metals' compounds (d⁰ and d¹⁰ halides and oxides, metallocenes and two carbonyls), ωB97M-V is off by a mean of 0.22 eV (2.3%), which passes the limit of 5% that was set beforehand, as do its trends. It had no case like this one, so this counts as unchecked.", "On 23 measured adiabatic ionisation energies of transition metals' compounds (small oxides, carbonyls, Cp compounds and three monofluorides), ωB97M-V is off by a mean of 0.22 eV (2.9%), which passes the limit of 5% that was set beforehand, as do its trends. It had no case like this one, so this counts as unchecked.", "On 36 measured adiabatic electron affinities of transition metals' compounds (mostly oxides and carbonyls, with only two halides), ωB97M-V is off by a mean of 0.20 eV (9.8%), which passes the limit of 12% that was set beforehand, as do its trends. It had no case like this one, so this counts as unchecked.", "On 14 measured vertical detachment energies (two thirds of them of metal halides' closed-shell anions), ωB97M-V is off by a mean of 0.13 eV (2.7%), but that is too few to judge. It gave no value for 1 more. Its mean signed error is -2.0%, and its largest is 0.22 eV. Its differences between related molecules are 17% off, and 5 of the 5 that are clearly not zero have the right sign. The other methods' mean errors are PBE0-D3(BJ) 11.1% on 14, r²SCAN-D4 15.0% on 14, B2GP-PLYP-D3(BJ) 5.4% on 14, CCSD(T) 1.2% on 14.", "On 16 measured thresholds of dissociative ionisation (of halomethanes, three hydrides and three carbonyls), ωB97M-V is off by a mean of 0.25 eV (2.1%), which passes the limit of 3% that was set beforehand, as do its trends. It had no case like this one, so this counts as unchecked.", "Vertical affinities and the other thresholds have no check of their own."], "check_of_the_search": "120 of these molecules, of up to 25 atoms, were drawn at random and calculated again from other starts, with twice the search. Of 63 main-group ones, 59 kept their ionisation energies and adiabatic affinity within 0.05 eV (about 0.5% of an ionisation energy), and in 1 a value changed by over 0.2 eV or only one search found the ion. Of 57 with a transition metal, 54 kept their ionisation energies and adiabatic affinity within 0.05 eV (about 0.5% of an ionisation energy), and in none a value changed by over 0.2 eV or only one search found the ion.", "check_in_a_second_code": "Psi4 1.11 repeated ωB97M-V's single points for 56 small molecules drawn at random, from its own first guess and with no search for the electronic state. Of 99 adiabatic ionisation energies and affinities, 88 agree within 0.02 eV (about 0.2% of an ionisation energy, or 1% of an affinity), and 9 differ by over 0.1 eV. In 8 of those Psi4's total energies are the higher, as they would be if it stopped in a higher state. The median difference is 0.3 meV. ", "doubts": ["Some of these results are doubtful; see the notes after them."], "ionisation": {"vertical_ionisation_energy": {"eV": {"ωB97M-V": 12.61, "PBE0-D3(BJ)": 12.46, "r²SCAN-D4": 12.27, "B2GP-PLYP-D3(BJ)": 13.02, "CCSD(T)": 12.65}, "agreement": "They agree on its sign, and span 0.75 eV (6% of ωB97M-V's).", "of_which_eV": {"spin–orbit": 0.0}}, "adiabatic_ionisation_energy": {"eV": {"ωB97M-V": 12.25, "PBE0-D3(BJ)": 12.15, "r²SCAN-D4": 12.07, "B2GP-PLYP-D3(BJ)": 12.39, "CCSD(T)": 12.31}, "agreement": "They agree on its sign, and span 0.32 eV (3% of ωB97M-V's).", "of_which_eV": {"zero-point": -0.03, "spin–orbit": 0.01}}, "the_ion's_relaxation_from_the_neutral's_structure_in_ωB97M-V_eV": -0.35, "the_orbital_that_is_emptied_in_ωB97M-V": {"percent_on": {"O 2p": 98}, "rms_radius_Å": 1.6, "without_that_electron_it_is_a": "doublet"}}, "attachment": {"vertical_electron_affinity": {"eV": {"ωB97M-V": 1.31, "PBE0-D3(BJ)": 1.16, "r²SCAN-D4": 0.86, "B2GP-PLYP-D3(BJ)": 0.74, "CCSD(T)": 0.9}, "agreement": "They agree on its sign, and span 0.57 eV (44% of ωB97M-V's).", "of_which_eV": {"spin–orbit": 0.16}}, "adiabatic_electron_affinity": {"eV": {"ωB97M-V": 1.94, "PBE0-D3(BJ)": 1.8, "r²SCAN-D4": 1.68, "B2GP-PLYP-D3(BJ)": 1.59, "CCSD(T)": 1.76}, "agreement": "They agree on its sign, and span 0.35 eV (18% of ωB97M-V's).", "of_which_eV": {"zero-point": 0.05, "spin–orbit": 0.01}}, "anion's_vertical_detachment_energy": {"eV": {"ωB97M-V": 3.0, "PBE0-D3(BJ)": 2.86, "r²SCAN-D4": 2.63, "B2GP-PLYP-D3(BJ)": 2.37, "CCSD(T)": 2.56}, "agreement": "They agree on its sign, and span 0.63 eV (21% of ωB97M-V's).", "of_which_eV": {"spin–orbit": 0.05}}, "the_ion's_relaxation_from_the_neutral's_structure_in_ωB97M-V_eV": -0.74, "the_extra_electron's_orbital_in_the_relaxed_anion_in_ωB97M-V": {"percent_on": {"Re 5d": 46, "O 2p": 33, "Re 6s": 12, "F 2p": 6}, "rms_radius_Å": 1.6, "without_that_electron_it_is_a": "singlet"}}, "breaking": {"a_threshold_is": "The least energy that an electron has to bring, for two parts at rest in their lowest forms. An ion can appear later than that, since no barrier or rate of breaking is calculated, and attachment happens only at the molecule's resonances, which aren't calculated either. A negative threshold means that the step gives out energy. To break a bond into neutrals or an ion pair, an electron usually has to excite the molecule first, which can take several eV more than the energy given. Only the breaks that are listed were calculated, and another, such as one within a ligand or the loss of H2 or HX, may need less.", "breaks": [{"parts": [{"species": "ReO2F", "name": "fluorodioxorhenium", "spins": {"ReO2F": "singlet", "ReO2F⁺": "doublet", "ReO2F⁻": "doublet"}, "in_ωB97M-V_eV": {"adiabatic ionisation energy": 10.29, "adiabatic electron affinity": 2.25}}, {"species": "O", "name": "oxygen atom", "spins": {"O": "triplet", "O⁺": "quartet", "O⁻": "doublet"}, "in_ωB97M-V_eV": {"adiabatic ionisation energy": 13.79, "adiabatic electron affinity": 1.47}}], "thresholds": [{"bond dissociation energy at 0 K": "ReO3F → ReO2F + O", "eV": {"ωB97M-V": 5.65, "PBE0-D3(BJ)": 5.92, "r²SCAN-D4": 6.4, "B2GP-PLYP-D3(BJ)": 6.12, "CCSD(T)": 5.86}, "agreement": "They agree on its sign, and span 0.75 eV (13% of ωB97M-V's).", "of_which_eV": {"zero-point": -0.12, "spin–orbit": -0.04}}, {"dissociative ionisation": "e⁻ + ReO3F → ReO2F⁺ + O + 2 e⁻", "eV": {"ωB97M-V": 15.95, "PBE0-D3(BJ)": 16.02, "r²SCAN-D4": 16.32, "B2GP-PLYP-D3(BJ)": 16.31, "CCSD(T)": 16.04}, "agreement": "They agree on its sign, and span 0.37 eV (2% of ωB97M-V's).", "of_which_eV": {"zero-point": -0.1, "spin–orbit": 0.02}, "dissociation_energy_of_ReO3F⁺_into_these_in_ωB97M-V_eV": 3.7}, {"dissociative ionisation": "e⁻ + ReO3F → ReO2F + O⁺ + 2 e⁻", "eV": {"ωB97M-V": 19.44, "PBE0-D3(BJ)": 19.75, "r²SCAN-D4": 20.09, "B2GP-PLYP-D3(BJ)": 19.77, "CCSD(T)": 19.36}, "agreement": "They agree on its sign, and span 0.73 eV (4% of ωB97M-V's).", "of_which_eV": {"zero-point": -0.12, "spin–orbit": -0.04}, "dissociation_energy_of_ReO3F⁺_into_these_in_ωB97M-V_eV": 7.19}, {"dissociative attachment": "e⁻ + ReO3F → ReO2F⁻ + O", "eV": {"ωB97M-V": 3.41, "PBE0-D3(BJ)": 3.74, "r²SCAN-D4": 4.28, "B2GP-PLYP-D3(BJ)": 4.08, "CCSD(T)": 3.74}, "agreement": "They agree on its sign, and span 0.87 eV (26% of ωB97M-V's).", "of_which_eV": {"zero-point": -0.14, "spin–orbit": 0.03}, "dissociation_energy_of_ReO3F⁻_into_these_in_ωB97M-V_eV": 5.35}, {"dissociative attachment": "e⁻ + ReO3F → ReO2F + O⁻", "eV": {"ωB97M-V": 4.18, "PBE0-D3(BJ)": 4.56, "r²SCAN-D4": 4.91, "B2GP-PLYP-D3(BJ)": 4.74, "CCSD(T)": 4.47}, "agreement": "They agree on its sign, and span 0.73 eV (17% of ωB97M-V's).", "of_which_eV": {"zero-point": -0.12, "spin–orbit": -0.04}, "dissociation_energy_of_ReO3F⁻_into_these_in_ωB97M-V_eV": 6.12}, {"ion pair": "e⁻ + ReO3F → ReO2F⁺ + O⁻ + e⁻", "eV": {"ωB97M-V": 14.48, "PBE0-D3(BJ)": 14.66, "r²SCAN-D4": 14.83, "B2GP-PLYP-D3(BJ)": 14.94, "CCSD(T)": 14.65}, "agreement": "They agree on its sign, and span 0.46 eV (3% of ωB97M-V's).", "of_which_eV": {"zero-point": -0.1, "spin–orbit": 0.02}}]}, {"parts": [{"species": "ReO3", "name": "rhenium trioxide", "spins": {"ReO3": "doublet", "ReO3⁺": "singlet", "ReO3⁻": "singlet"}, "in_ωB97M-V_eV": {"adiabatic ionisation energy": 10.75, "adiabatic electron affinity": 3.61}}, {"species": "F", "name": "fluorine atom", "spins": {"F": "doublet", "F⁺": "triplet", "F⁻": "singlet"}, "in_ωB97M-V_eV": {"adiabatic ionisation energy": 17.43, "adiabatic electron affinity": 3.34}}], "thresholds": [{"bond dissociation energy at 0 K": "ReO3F → ReO3 + F", "eV": {"ωB97M-V": 5.35, "PBE0-D3(BJ)": 5.38, "r²SCAN-D4": 5.65, "B2GP-PLYP-D3(BJ)": 5.53, "CCSD(T)": 5.38}, "agreement": "They agree on its sign, and span 0.30 eV (6% of ωB97M-V's).", "of_which_eV": {"zero-point": -0.09, "spin–orbit": 0.03}}, {"dissociative ionisation": "e⁻ + ReO3F → ReO3⁺ + F + 2 e⁻", "eV": {"ωB97M-V": 16.1, "PBE0-D3(BJ)": 15.98, "r²SCAN-D4": 16.11, "B2GP-PLYP-D3(BJ)": 15.74, "CCSD(T)": 15.79}, "agreement": "They agree on its sign, and span 0.37 eV (2% of ωB97M-V's).", "of_which_eV": {"zero-point": -0.07, "spin–orbit": 0.0}, "dissociation_energy_of_ReO3F⁺_into_these_in_ωB97M-V_eV": 3.85}, {"dissociative ionisation": "e⁻ + ReO3F → ReO3 + F⁺ + 2 e⁻", "eV": {"ωB97M-V": 22.78, "PBE0-D3(BJ)": 22.81, "r²SCAN-D4": 23.17, "B2GP-PLYP-D3(BJ)": 22.9, "CCSD(T)": 22.71}, "agreement": "They agree on its sign, and span 0.46 eV (2% of ωB97M-V's).", "of_which_eV": {"zero-point": -0.09, "spin–orbit": 0.03}, "dissociation_energy_of_ReO3F⁺_into_these_in_ωB97M-V_eV": 10.53}, {"dissociative attachment": "e⁻ + ReO3F → ReO3⁻ + F", "eV": {"ωB97M-V": 1.73, "PBE0-D3(BJ)": 1.99, "r²SCAN-D4": 2.41, "B2GP-PLYP-D3(BJ)": 2.15, "CCSD(T)": 1.89}, "agreement": "They agree on its sign, and span 0.68 eV (39% of ωB97M-V's).", "of_which_eV": {"zero-point": -0.11, "spin–orbit": 0.02}, "dissociation_energy_of_ReO3F⁻_into_these_in_ωB97M-V_eV": 3.67}, {"dissociative attachment": "e⁻ + ReO3F → ReO3 + F⁻", "eV": {"ωB97M-V": 2.01, "PBE0-D3(BJ)": 2.16, "r²SCAN-D4": 2.36, "B2GP-PLYP-D3(BJ)": 2.18, "CCSD(T)": 2.04}, "agreement": "They agree on its sign, and span 0.35 eV (17% of ωB97M-V's).", "of_which_eV": {"zero-point": -0.09, "spin–orbit": 0.03}, "dissociation_energy_of_ReO3F⁻_into_these_in_ωB97M-V_eV": 3.95}, {"ion pair": "e⁻ + ReO3F → ReO3⁺ + F⁻ + e⁻", "eV": {"ωB97M-V": 12.76, "PBE0-D3(BJ)": 12.76, "r²SCAN-D4": 12.83, "B2GP-PLYP-D3(BJ)": 12.38, "CCSD(T)": 12.44}, "agreement": "They agree on its sign, and span 0.45 eV (4% of ωB97M-V's).", "of_which_eV": {"zero-point": -0.07, "spin–orbit": 0.0}}]}], "notes": ["In ωB97M-V the lowest dissociative ionisation here is e⁻ + ReO3F → ReO2F⁺ + O + 2 e⁻, at 15.95 eV. Another is lower in PBE0-D3(BJ), r²SCAN-D4, B2GP-PLYP-D3(BJ) and CCSD(T).", "In ωB97M-V the lowest dissociative attachment here is e⁻ + ReO3F → ReO3⁻ + F, at 1.73 eV. Another is lower in r²SCAN-D4."]}, "structures": [{"species": "ReO3F", "spin": "singlet", "in_ωB97X-D3(BJ)": {"parts": [{"part": "Re", "count": 1, "Hirshfeld_charge_e": 0.98}, {"part": "O", "count": 3, "distances_Å": {"Re–O": 1.684}, "Hirshfeld_charge_e": -0.27}, {"part": "F", "count": 1, "distances_Å": {"Re–F": 1.843}, "Hirshfeld_charge_e": -0.17}], "angles_degrees": {"F–Re–O": [110], "O–Re–O": [109]}, "zero_point_energy_eV": 0.34, "harmonic_wavenumbers_cm⁻¹": "247 248 320 361 364 721 1055 1055 1112", "atoms_Å": "Re 0.000 0.000 0.000; O 1.234 -0.913 -0.692; O 0.508 1.600 0.136; O -0.340 -0.603 1.536; F -1.509 -0.090 -1.054"}}, {"species": "ReO3F⁺", "spin": "doublet", "⟨S²⟩_in_ωB97M-V": 0.77, "starts_relaxed": {"by the learned potential": 22, "by DFT": 9}, "in_ωB97X-D3(BJ)": {"parts": [{"part": "Re", "count": 1, "Hirshfeld_charge_e": 1.21, "Hirshfeld_spin": -0.07}, {"part": "O", "count": 2, "distances_Å": {"Re–O": 1.656}, "Hirshfeld_charge_e": -0.09, "Hirshfeld_spin": 0.11}, {"part": "O", "count": 1, "distances_Å": {"Re–O": 1.824}, "Hirshfeld_charge_e": 0.03, "Hirshfeld_spin": 0.88}, {"part": "F", "count": 1, "distances_Å": {"Re–F": 1.797}, "Hirshfeld_charge_e": -0.06, "Hirshfeld_spin": -0.01}], "angles_degrees": {"F–Re–O": [111, 114], "O–Re–O": [106, 108]}, "zero_point_energy_eV": 0.31, "harmonic_wavenumbers_cm⁻¹": "193 213 250 266 368 731 799 1047 1134", "atoms_Å": "Re 0.000 0.000 0.000; O 1.246 -0.904 -0.610; O 0.533 1.556 0.196; O -0.292 -0.637 1.684; F -1.438 -0.064 -1.076"}}, {"species": "ReO3F⁻", "spin": "doublet", "⟨S²⟩_in_ωB97M-V": 0.75, "starts_relaxed": {"by the learned potential": 22, "by DFT": 9}, "in_ωB97X-D3(BJ)": {"parts": [{"part": "Re", "count": 1, "Hirshfeld_charge_e": 0.62, "Hirshfeld_spin": 0.67}, {"part": "O", "count": 2, "distances_Å": {"Re–O": 1.729}, "Hirshfeld_charge_e": -0.44, "Hirshfeld_spin": 0.1}, {"part": "O", "count": 1, "distances_Å": {"Re–O": 1.724}, "Hirshfeld_charge_e": -0.43, "Hirshfeld_spin": 0.06}, {"part": "F", "count": 1, "distances_Å": {"Re–F": 1.943}, "Hirshfeld_charge_e": -0.32, "Hirshfeld_spin": 0.07}], "angles_degrees": {"F–Re–O": [95, 130], "O–Re–O": [108, 122]}, "zero_point_energy_eV": 0.291, "harmonic_wavenumbers_cm⁻¹": "166 202 271 298 354 545 904 940 1009", "atoms_Å": "Re 0.000 0.000 0.000; O 1.085 -1.056 -0.835; O 0.256 1.710 0.045; O -0.124 -0.555 1.627; F -1.327 0.054 -1.418"}}], "notes_on_the_results": {"doubts": ["ωB97M-V is 0.44 eV from CCSD(T) for the anion's vertical detachment energy (and over 0.35 eV for the vertical electron affinity), so the main value is unsure.", "CCSD(T) is unsure, since its triples move it by 0.71 eV for e⁻ + ReO3F → ReO2F⁻ + O (and over 0.6 eV for 2 more thresholds).", "In the reference determinant of B2GP-PLYP-D3(BJ), ReO3F⁺ at the neutral's structure is a mixture of spins (⟨S²⟩ is 0.98, against 0.75 for a pure doublet), which makes B2GP-PLYP-D3(BJ) less sure."]}, "run_times": ["ωB97X-D3(BJ) relaxations of a neutral species, with its vibrations, and its single points in four functionals and with spin–orbit coupling, and its ions at that structure, its Hartree–Fock orbitals and its dipole in small fields, in PySCF, 5 runs (1 to 5 atoms): 14 to 583 s each on 4 vCPUs (AMD EPYC).", "CCSD(T) in a quadruple-zeta basis, in PySCF, 18 runs (4 to 5 atoms): 87 to 1,876 s each on 16 vCPUs (AMD EPYC, Intel Xeon).", "search over the ions' shapes, conformers and spins, with the learned potential OrbMol-v2, 3 runs (4 to 5 atoms): 24 to 31 s each on 4 vCPUs (AMD EPYC).", "ωB97X-D3(BJ) relaxations of a cation, with its vibrations, and its single points in four functionals and with spin–orbit coupling, in PySCF, 5 runs (1 to 5 atoms): 7 to 898 s each on 4 vCPUs (AMD EPYC).", "ωB97X-D3(BJ) relaxations of an anion, with its vibrations, and its single points in four functionals and with spin–orbit coupling, in PySCF, 5 runs (1 to 5 atoms): 10 to 1,278 s each on 4 vCPUs (AMD EPYC).", "search over shapes, conformers and spins, with the learned potential OrbMol-v2 (4 atoms): 17 s on 4 vCPUs (AMD EPYC).", "CCSD(T) in a quadruple-zeta basis, in PySCF, 6 runs (1 atoms): 5 to 10 s each on 4 vCPUs (AMD EPYC)."]}